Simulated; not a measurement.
{"formula": "YInBr6", "space_group": "C2", "property": "spin–orbit splittings at the band edges", "method": {"name": "r²SCAN with spin–orbit coupling", "program": "dft", "known_error": "In our tests on 11 semiconductors with no atom heavier than tellurium, r²SCAN's split-off energies were typically 5% under the measured ones (in Carrier and Wei, arXiv:cond-mat/0403409), while its gaps are usually too narrow, and its spin splittings have had only one test against measurement (Sakano et al., arXiv:1205.3005)."}, "notes": ["The bands, and so the gap, were made self-consistent with spin–orbit coupling, with no atom moved.", "Coordinates of k are in the reciprocal axes of the conventional cell.", "The remaining notes are on the crystal's structure and ground state.", "The gap of a halide in r²SCAN+rVV10 is typically 25 to 35% too narrow, by our tests."], "values": {"r²SCAN_gap_without_the_coupling_eV": 3.1, "r²SCAN_gap_with_the_coupling_eV": 3.04, "valence_top_at": "Γ", "conduction_bottom_at": "Γ", "valence_spin_splitting_meV": 0, "valence_spin_splitting_coefficient_α_eV_Å": 0.1, "conduction_spin_splitting_meV": 0, "conduction_spin_splitting_coefficient_α_eV_Å": 0.07}, "structure": {"cell": {"a": 6.889, "b": 11.922, "c": 6.739, "beta": 109.65}, "sites": [["Y", "2a", 0, 0, 0], ["In", "2a", 0, 0.3325, 0], ["Br", "4c", 0.2333, 0.1719, 0.2513], ["Br", "4c", 0.2379, 0.3358, 0.7553], ["Br", "4c", 0.2546, 0.9903, 0.7525]], "relaxed_in": "r²SCAN+rVV10", "starting_structure": "a calculated one from the Open Quantum Materials Database"}, "ground_state": {"method": "r²SCAN+rVV10", "program": "dft", "energy_above_hull_meV_per_atom": 12, "magnetic_order": "none"}, "notes_on_the_results": {"notes": ["Without the coupling, the valence edge at the zone-boundary point k = (0, 1, 0) has three levels within 326 meV. With it, the second pair of levels there lies 240 meV lower than the first, and the third 384 meV lower. The closest fit to one threefold level has a split-off energy of 169 meV. That doesn't count as a value, since levels so far apart may be unrelated, and fit by chance.", "Without the coupling, the conduction edge isn't a threefold level that lies clear of the other bands, so it gets no split-off energy.", "Spins at the valence edge: the band's two branches lie within 1 meV of each other. Near Γ they part by 2αk, with a linear coefficient α of 0.10 eV Å roughly along [1 0 1], 0.06 roughly along [2 0 −3], and next to nothing at right angles to both. The spins turn the opposite way to k as k goes round the point, in Dresselhaus's pattern. Their component along any one axis makes up at most 83% of their squared length, with each direction of k weighted by its splitting squared. But the spin–orbit field that splits the branches keeps less to one axis than the spins do, since they follow it more fully along some axes than along others. The field's share, which is the largest α² over the sum of α² along α's three principal axes, is 72%, and counts as the overall share. Rashba's pattern makes up 10% of the spins' squared length, with the same weights.", "Spins at the conduction edge: the band's two branches lie within 1 meV of each other. Near Γ they part by 2αk, with a linear coefficient α of 0.07 eV Å roughly across [1 0 −3] and next to nothing along it. The spins mix Rashba's pattern with a radial one. Their component along any one axis makes up at most 56% of their squared length, with each direction of k weighted by its splitting squared. Rashba's pattern makes up 15% of the spins' squared length, with the same weights."]}, "run_times": {"this_property": ["r²SCAN single point, 2 runs (8 atoms): 16 s (36 k-points) and 35 s (180 k-points) on 4 vCPUs (Intel Xeon).", "r²SCAN single point with band energies, 2 runs (8 atoms, 36 k-points): 12 s (bands at 10 k-points) and 44 s (bands at 68 k-points) on 4 vCPUs (Intel Xeon).", "r²SCAN+SOC single point with band energies (8 atoms, 36 k-points, with a search for the band edges over many further k-points): 36 s on 16 vCPUs (Intel Xeon).", "Together these used 17 vCPU-minutes."]}}